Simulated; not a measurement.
{"what": "the O 1s XPS line, atom by atom", "series": ["the O 1s line in this stack, by the atom's bonds and depth, with typical atoms of the commonest and the most unlike bondings", "the core lines of orthorhombic Hf₀.₅Zr₀.₅O₂(100) on amorphous SiO₂ and of stacks of the same bonding, by the share of Zr among Hf and Zr", "the O 1s line of a film, from that of the orthorhombic Hf₀.₅Zr₀.₅O₂ beside it, by the film", "the O 1s line of O in each bonding at an interface, from that of the orthorhombic Hf₀.₅Zr₀.₅O₂ there, by the stack"], "stack": "orthorhombic Hf₀.₅Zr₀.₅O₂(100) on amorphous SiO₂", "model": "The clean cell has 261 atoms and is 11.3 × 11.3 Å in the plane. It repeats 13 Å of orthorhombic Hf₀.₅Zr₀.₅O₂ and 13 Å of amorphous SiO₂, with no vacuum. The periodic stack has 13 Å of orthorhombic Hf₀.₅Zr₀.₅O₂(100), at its own lattice, and 13 Å of amorphous SiO₂, with two abrupt interfaces and no hydrogen. The crystal's longest axis is normal to the interfaces, so it is polarised along them, and not across them. The glass was melted and quenched between the crystal's faces, with springs to keep the crystal whole, on the learned potential NEP89, and then annealed on the learned potential PET-MAD, while a restraint kept the layers from polarising along the normal. This one was chosen from 8 that r²SCAN relaxed, by their energies, gaps, built-in fields and odd coordinations. It was made with Hf, of which Zr then replaced half, in an ordered pattern. r²SCAN aged it by keeping whichever of 252 local disturbances lowered it, and relaxed its atoms and its period. It is one model of many possible local structures.", "method": "XPS binding energies by ΔSCF in VASP 6.6.1, with plane waves to 420 eV and PAW potentials, in the screened hybrid HSE06, the meta-GGA r²SCAN and the GGA PBEsol, each self-consistent. A binding energy is the total energy with one core electron taken from one atom, less the ground state's, with the atoms held. The valence electrons relax about the hole. The hole is spherical and has no spin, and the other core electrons are frozen, so there are no multiplets, spin–orbit splittings, satellites or widths. The structures were relaxed beforehand in our DFT code's HSE06. The runs have the one k-point (¼, ¼, ¼). The electron leaves the cell, and the hole's periodic images are removed by this study's own solution of Komsa and Pasquarello's model, with the layers' calculated optical permittivities. That leaves a lone hole at its nearest interface, with the thick layer on each side going on for ever, and with any layer of under 8.5 Å between them as it is. No layer has free carriers. The PAW files are Hf_sv_GW, O, Si_GW and Zr_sv. VASP's warning from BRMIX comes once, as a charged cell's run starts from neutral atoms' densities, and is harmless there. Where mixing didn't settle, a run went on by direct minimisation, and any error from FEXCP is that first try's.", "known_errors": "Against measurements, this study's HSE06 values (r²SCAN's at metals) were off on average by 0.32 eV (28.4%) in 55 shifts of atoms at interfaces or defects (with the right sign in 50 of the 51 of 0.3 eV or more), 0.33 eV (12.1%) in 16 shifts between layers (with the right sign in 16 of the 16 of 0.3 eV or more) and 0.42 eV (42% of a typical shift of 1 eV) in 38 lines counted from another element's or from a metal's Fermi level. Our marks are 25% with nine right signs in ten for each of the first two groups, and 0.5 eV for the third. By those, the first misses. Without GeO₂'s values, whose miss led us to change Ge's PAW file, the first group was 0.29 eV (26.6%) off, and the first misses. 49 more measured values have no calculated one. A measured peak's assignment to a bonding is itself often inferred, and some were measured on another shell, as Ga's and Ge's 3d. Of the shifts in the first two groups, O's 12 were 0.50 eV (32.1%) off. As a test of the frozen core, HSE06's shifts between gas molecules were set against all-electron ΔSCF in PySCF: O 1s was, on average over 15 shifts, 0.02 eV (1%) off. In r²SCAN, a cell of twice the area moved six shifts in three clean stacks by up to 0.04 eV (4% of a shift of 1 eV), and a 4 × 4 mesh of k-points by up to 0.01. A shift between two layers includes this model's interface dipole. Its error can only be judged from the band offsets, which have the functional's own error too.", "conventions": "A shift is positive where the binding energy is higher, and counts from a layer's mean line in the clean stack: O 1s from that of the orthorhombic Hf₀.₅Zr₀.₅O₂. A mean line is that of the layer's regular inner atoms, with their mean initial state and the mean screening of up to three of them. A shift's initial-state part is that of the core's Kohn–Sham level in the ground state, and its final-state part is the rest, which comes from how the hole is screened. Each binding energy is calculated as a difference from the same line in a gas, and put on an absolute scale by the measured O 1s at 539.9 eV in H₂O (as given in Huang, J. Chem. Theory Comput., 20, 7990, 2024). A shift uses no measured value. The valence edge of orthorhombic Hf₀.₅Zr₀.₅O₂ is its bulk's, at the layer's middle in the clean stack, in each functional's own bands, and a crystal's includes spin–orbit coupling. Its distance from this cell's last filled level is our DFT code's, with r²SCAN's for PBEsol. A measurement from the Fermi level is higher by that level's height over the edge. An IAO charge is an atom's charge in our DFT code's intrinsic atomic orbitals, in HSE06, without the hole. Atoms keep their numbers in the clean stack. A depth counts from the plane that divides two layers, which an interface's own atoms can lie on either side of. Interface 1 is orthorhombic Hf₀.₅Zr₀.₅O₂(100) under amorphous SiO₂. Interface 2 is orthorhombic Hf₀.₅Zr₀.₅O₂(100) over amorphous SiO₂.", "mean_lines": [{"line": "O 1s", "layer": "orthorhombic Hf₀.₅Zr₀.₅O₂", "inner_atoms": 46, "of_which_a_hole_counts_in_the_mean": 3, "shift_eV": "the zero", "O 1s binding energy from the valence edge of orthorhombic Hf₀.₅Zr₀.₅O₂, eV": {"HSE06": 527.29, "r²SCAN": 527.99, "PBEsol": 528.4}, "standard_deviation_of_their_initial_state_shifts_in_PBEsol_eV": 0.2, "slope_of_the_layer's_initial_state_shifts_along_z_in_PBEsol_eV_per_nm": 0.14, "part of the line that is screening by the other layers, in the continuum model, eV": 0.05}, {"line": "O 1s", "layer": "amorphous SiO₂", "inner_atoms": 40, "of_which_a_hole_counts_in_the_mean": 3, "shift_eV": {"HSE06": 1.84, "r²SCAN": 1.93, "PBEsol": 1.84}, "O 1s binding energy from the valence edge of orthorhombic Hf₀.₅Zr₀.₅O₂, eV": {"HSE06": 529.13, "r²SCAN": 529.92, "PBEsol": 530.24}, "standard_deviation_of_their_initial_state_shifts_in_PBEsol_eV": 0.16, "slope_of_the_layer's_initial_state_shifts_along_z_in_PBEsol_eV_per_nm": -0.28, "part of the line that is screening by the other layers, in the continuum model, eV": -0.11}], "atoms_with_a_hole": [{"atom": "O51", "place": "5.8 Å into the orthorhombic Hf₀.₅Zr₀.₅O₂ from interface 1", "bonds_angstrom": {"Zr22": 2.027, "Zr31": 2.102, "Hf26": 2.148}, "bond_angles_degrees": [106, 127, 127], "iao_charge": -0.78, "O 1s shift, eV": {"HSE06": -0.11, "r²SCAN": -0.09, "PBEsol": -0.1}, "parts_of_PBEsol's_shift_eV": {"initial_state": -0.08, "final_state": -0.02}}, {"atom": "O67", "place": "5.3 Å into the orthorhombic Hf₀.₅Zr₀.₅O₂ from interface 1", "bonds_angstrom": {"Hf27": 2.126, "Zr25": 2.131, "Hf36": 2.197, "Zr31": 2.275}, "iao_charge": -0.79, "O 1s shift, eV": {"HSE06": 0.29, "r²SCAN": 0.27, "PBEsol": 0.28}, "parts_of_PBEsol's_shift_eV": {"initial_state": 0.23, "final_state": 0.05}}, {"atom": "O126", "place": "1.9 Å into the orthorhombic Hf₀.₅Zr₀.₅O₂ from interface 1", "bonds_angstrom": {"Zr44": 2.084, "Hf49": 2.096, "Hf40": 2.233}, "bond_angles_degrees": [100, 122, 138], "iao_charge": -0.79, "O 1s shift, eV": {"HSE06": 0.02, "r²SCAN": 0.05, "PBEsol": 0.04}, "parts_of_PBEsol's_shift_eV": {"initial_state": 0.05, "final_state": -0.01}}, {"atom": "O196", "place": "0.1 Å into the orthorhombic Hf₀.₅Zr₀.₅O₂ from interface 1", "bonds_angstrom": {"Si159": 1.688, "Zr43": 2.091, "Hf50": 2.099}, "bond_angles_degrees": [95, 111, 147], "iao_charge": -0.82, "O 1s shift, eV": {"HSE06": 0.73, "r²SCAN": 0.75, "PBEsol": 0.71}, "parts_of_PBEsol's_shift_eV": {"initial_state": 0.09, "final_state": 0.62}}, {"atom": "O250", "place": "at interface 1", "bonds_angstrom": {"Si175": 1.626, "Zr44": 2.019}, "bond_angles_degrees": [164], "iao_charge": -0.88, "O 1s shift, eV": {"HSE06": 0.4, "r²SCAN": 0.45, "PBEsol": 0.38}, "parts_of_PBEsol's_shift_eV": {"initial_state": -0.17, "final_state": 0.55}}, {"atom": "O242", "place": "0.3 Å into the amorphous SiO₂ from interface 1", "bonds_angstrom": {"Si169": 1.668, "Si154": 1.704, "Zr44": 2.482, "Hf50": 2.532}, "iao_charge": -0.88, "O 1s shift, eV": {"HSE06": 2.56, "r²SCAN": 2.57, "PBEsol": 2.43}, "parts_of_PBEsol's_shift_eV": {"initial_state": 1.43, "final_state": 1.0}}, {"atom": "O239", "place": "1.6 Å into the amorphous SiO₂ from interface 1", "bonds_angstrom": {"Si187": 1.647, "Si165": 1.651}, "bond_angles_degrees": [113], "iao_charge": -0.9, "O 1s shift, eV": {"HSE06": 1.56, "r²SCAN": 1.61, "PBEsol": 1.48}, "parts_of_PBEsol's_shift_eV": {"initial_state": 0.23, "final_state": 1.25}}, {"atom": "O206", "place": "6.1 Å into the amorphous SiO₂ from interface 1", "bonds_angstrom": {"Si168": 1.613, "Si172": 1.613}, "bond_angles_degrees": [132], "iao_charge": -0.93, "O 1s shift, eV": {"HSE06": 1.75, "r²SCAN": 1.83, "PBEsol": 1.73}, "parts_of_PBEsol's_shift_eV": {"initial_state": 0.02, "final_state": 1.71}}, {"atom": "O215", "place": "6.2 Å into the amorphous SiO₂ from interface 2", "bonds_angstrom": {"Si156": 1.618, "Si183": 1.62}, "bond_angles_degrees": [122], "iao_charge": -0.92, "O 1s shift, eV": {"HSE06": 1.75, "r²SCAN": 1.82, "PBEsol": 1.74}, "parts_of_PBEsol's_shift_eV": {"initial_state": -0.07, "final_state": 1.81}}, {"atom": "O231", "place": "5.9 Å into the amorphous SiO₂ from interface 2", "bonds_angstrom": {"Si173": 1.61, "Si164": 1.616}, "bond_angles_degrees": [144], "iao_charge": -0.92, "O 1s shift, eV": {"HSE06": 2.02, "r²SCAN": 2.1, "PBEsol": 2.02}, "parts_of_PBEsol's_shift_eV": {"initial_state": 0.18, "final_state": 1.84}}, {"atom": "O257", "place": "2.0 Å into the amorphous SiO₂ from interface 2", "bonds_angstrom": {"Si163": 1.604, "Si153": 1.628}, "bond_angles_degrees": [139], "iao_charge": -0.93, "O 1s shift, eV": {"HSE06": 1.05, "r²SCAN": 1.14, "PBEsol": 1.07}, "parts_of_PBEsol's_shift_eV": {"initial_state": -0.4, "final_state": 1.47}}, {"atom": "O208", "place": "0.9 Å into the amorphous SiO₂ from interface 2", "bonds_angstrom": {"Si151": 1.604, "Zr4": 2.041}, "bond_angles_degrees": [103], "iao_charge": -0.87, "O 1s shift, eV": {"HSE06": -0.44, "r²SCAN": -0.39, "PBEsol": -0.38}, "parts_of_PBEsol's_shift_eV": {"initial_state": -1.04, "final_state": 0.66}}, {"atom": "O230", "place": "0.7 Å into the amorphous SiO₂ from interface 2", "bonds_angstrom": {"Si153": 1.614, "Hf9": 2.122}, "bond_angles_degrees": [126], "iao_charge": -0.9, "O 1s shift, eV": {"HSE06": -0.32, "r²SCAN": -0.24, "PBEsol": -0.28}, "parts_of_PBEsol's_shift_eV": {"initial_state": -0.94, "final_state": 0.66}}, {"atom": "O200", "place": "0.1 Å into the amorphous SiO₂ from interface 2", "bonds_angstrom": {"Si170": 1.634, "Hf6": 2.165, "Zr4": 2.179}, "bond_angles_degrees": [98, 100, 108], "iao_charge": -0.86, "O 1s shift, eV": {"HSE06": 0.44, "r²SCAN": 0.45, "PBEsol": 0.42}, "parts_of_PBEsol's_shift_eV": {"initial_state": -0.27, "final_state": 0.69}}, {"atom": "O136", "place": "0.4 Å into the orthorhombic Hf₀.₅Zr₀.₅O₂ from interface 2", "bonds_angstrom": {"Zr3": 1.941, "Hf8": 1.942}, "bond_angles_degrees": [117], "iao_charge": -0.7, "O 1s shift, eV": {"HSE06": -0.77, "r²SCAN": -0.7, "PBEsol": -0.69}, "parts_of_PBEsol's_shift_eV": {"initial_state": -0.73, "final_state": 0.04}}, {"atom": "O125", "place": "1.9 Å into the orthorhombic Hf₀.₅Zr₀.₅O₂ from interface 2", "bonds_angstrom": {"Zr1": 2.045, "Zr15": 2.075, "Hf10": 2.147}, "bond_angles_degrees": [108, 112, 137], "iao_charge": -0.77, "O 1s shift, eV": {"HSE06": -0.21, "r²SCAN": -0.19, "PBEsol": -0.17}, "parts_of_PBEsol's_shift_eV": {"initial_state": -0.21, "final_state": 0.04}}, {"atom": "O110", "place": "2.8 Å into the orthorhombic Hf₀.₅Zr₀.₅O₂ from interface 2", "bonds_angstrom": {"Hf17": 2.104, "Zr13": 2.135, "Zr2": 2.251, "Hf8": 2.306}, "iao_charge": -0.81, "O 1s shift, eV": {"HSE06": 0.13, "r²SCAN": 0.11, "PBEsol": 0.12}, "parts_of_PBEsol's_shift_eV": {"initial_state": 0.05, "final_state": 0.07}}, {"atom": "O95", "place": "2.9 Å into the orthorhombic Hf₀.₅Zr₀.₅O₂ from interface 2", "bonds_angstrom": {"Hf16": 2.027, "Zr14": 2.189, "Hf10": 2.336}, "bond_angles_degrees": [114, 117, 129], "iao_charge": -0.83, "O 1s shift, eV": {"HSE06": -0.41, "r²SCAN": -0.38, "PBEsol": -0.38}, "parts_of_PBEsol's_shift_eV": {"initial_state": -0.29, "final_state": -0.09}}, {"atom": "O54", "place": "5.7 Å into the orthorhombic Hf₀.₅Zr₀.₅O₂ from interface 2", "bonds_angstrom": {"Hf27": 2.032, "Zr22": 2.157, "Hf18": 2.167}, "bond_angles_degrees": [107, 124, 129], "iao_charge": -0.8, "O 1s shift, eV": {"HSE06": -0.23, "r²SCAN": -0.21, "PBEsol": -0.22}, "parts_of_PBEsol's_shift_eV": {"initial_state": -0.19, "final_state": -0.03}}], "agreement_of_the_functionals_on_those_shifts": {"margin": 0.1, "all methods": {"on_each_atom's_sign": {"agree": 17, "disagree": 0, "too_close_to_tell": 2}, "on_each_pair's_order": {"agree": 160, "disagree": 0, "too_close_to_tell": 11}}, "r²SCAN against HSE06": {"on_each_atom's_sign": {"agree": 17, "disagree": 0, "too_close_to_tell": 2}, "on_each_pair's_order": {"agree": 162, "disagree": 0, "too_close_to_tell": 9}, "mean_difference": 0.0389, "mean_absolute_difference_as_percent_of_the_mean_size": 5.4, "mean_absolute_difference_in_changes_between_atoms_as_percent_of_their_mean_size": 3.5}, "PBEsol against HSE06": {"on_each_atom's_sign": {"agree": 17, "disagree": 0, "too_close_to_tell": 2}, "on_each_pair's_order": {"agree": 161, "disagree": 0, "too_close_to_tell": 10}, "mean_difference": -0.000526, "mean_absolute_difference_as_percent_of_the_mean_size": 4.1, "mean_absolute_difference_in_changes_between_atoms_as_percent_of_their_mean_size": 4.6}}, "PBEsol's initial-state shifts of all the O atoms, with no hole": [{"layer": "orthorhombic Hf₀.₅Zr₀.₅O₂", "bonded_to": "two Hf and one Zr", "atoms": 18, "mean_eV": -0.16, "range_eV": [-0.51, 0.05]}, {"layer": "orthorhombic Hf₀.₅Zr₀.₅O₂", "bonded_to": "two Hf and two Zr", "atoms": 42, "mean_eV": 0.16, "range_eV": [-0.33, 0.45]}, {"layer": "orthorhombic Hf₀.₅Zr₀.₅O₂", "bonded_to": "one Hf and one Zr", "atoms": 3, "mean_eV": -0.64, "range_eV": [-0.73, -0.59]}, {"layer": "orthorhombic Hf₀.₅Zr₀.₅O₂", "bonded_to": "two Zr and one Hf", "atoms": 20, "mean_eV": -0.14, "range_eV": [-0.3, 0.21]}, {"layer": "amorphous SiO₂", "bonded_to": "one Hf and one Si", "atoms": 5, "mean_eV": -0.81, "range_eV": [-1.06, -0.39]}, {"layer": "amorphous SiO₂", "bonded_to": "two Si, one Hf and one Zr", "atoms": 1, "mean_eV": 1.43}, {"layer": "amorphous SiO₂", "bonded_to": "one Hf, one Si and one Zr", "atoms": 26, "mean_eV": 0.01, "range_eV": [-0.66, 0.57]}, {"layer": "amorphous SiO₂", "bonded_to": "two Si", "atoms": 57, "mean_eV": 0.06, "range_eV": [-0.4, 0.58]}, {"layer": "amorphous SiO₂", "bonded_to": "one Si and one Zr", "atoms": 2, "mean_eV": -0.6, "range_eV": [-1.04, -0.17]}], "median minutes for one hole on 32 CPUs, with each functional starting from the last one's orbitals": {"PBEsol": 6.4, "r²SCAN": 6.8, "HSE06": 39.4}, "run_times": ["single points of the ground state in VASP, in PBEsol, then r²SCAN, then HSE06 (261 atoms): 6,824 s on 32 vCPUs (AMD EPYC).", "single points with a core hole in VASP, in PBEsol, then r²SCAN, then HSE06, 19 runs (261 atoms): 2,358 to 4,392 s each on 32 vCPUs (AMD EPYC, Intel Xeon)."]}